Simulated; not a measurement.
{"formula": "RhPt2Cu5", "space_group": "I4/mmm", "property": "relaxed structure and formation energy", "method": {"name": "r²SCAN", "program": "dft", "known_error": "On alloys and other crystals with few anions or none in our tests, it missed measured formation enthalpies by 0.05 eV per atom and volumes by 1.5% on average. Its competing phases and elements may have used any of our builds. Put on one zero, their energies agreed within 0.13 meV per atom in nine of ten, but about one magnetic run in fifty ended in another state."}, "notes": ["A learned potential took the relaxation's first steps, and DFT finished it. No distortion of lower symmetry was looked for, except any that an order of spins or orbitals brings, so the crystal may be unstable against one.", "The values with spin–orbit coupling rest on a further run, with no atom moved. All the others leave it out.", "The hull is built from a list of measured and predicted phases of these elements, in the same method. Most of those were relaxed by a learned potential and then loosely by DFT, which in a few left the potential's cell as it was.", "In our tests the cohesive energies of 22 transition metals missed by 0.4 eV per atom on average, and a compound carries its elements' errors in proportion.", "The states at the Fermi level are averaged over about 0.1 eV.", "A label such as Cu1 counts that element's sites, in the structure's order.", "The formation energy is relative to fcc Rh, fcc Pt and fcc Cu.", "Our list of phases has no other structure of this formula, so none was compared."], "caution": "Some of these results are doubtful; see the notes after them.", "values": {"formation_energy_eV_per_atom": -0.08, "energy_above_hull_meV_per_atom": 63, "cohesive_energy_eV_per_atom": 4.61, "band_gap_eV": 0.0, "states_at_fermi_level_per_eV_per_atom": 0.81, "unenhanced_sommerfeld_coefficient_mJ_per_K2_per_mol_of_atoms": 1.91, "density_g_per_cm3": 13.1, "volume_Å3_per_atom": 12.85, "magnetic_order": "none", "list_of_orders": [{"order": "parallel spins (0.2 μB on Rh)", "energy_meV_per_magnetic_atom": -2.3}, {"order": "no moments", "energy_meV_per_magnetic_atom": 0}], "formation_energy_with_spin_orbit_eV_per_atom": -0.075, "band_gap_with_spin_orbit_eV": 0.0, "states_at_fermi_level_with_spin_orbit_per_eV_per_atom": 0.78, "dimensions_of_bonding": 3, "is_polar": false, "nearest_neighbours_Å": {"Cu–Cu": 2.6, "Pt–Cu": 2.6, "Rh–Cu": 2.6}, "neighbours": {"Rh": "8 Cu at 2.60 Å and 4 Pt at 2.68 Å [cuboctahedron]", "Pt": "10 Cu (8 at 2.60 and 2 at 2.68 Å) and 2 Rh at 2.68 Å [cuboctahedron]", "Cu1": "8 Cu at 2.60 Å and 4 Pt at 2.68 Å [cuboctahedron]", "Cu2": "6 Cu (2 at 2.60 and 4 at 2.68 Å), 2 Rh at 2.60 Å and 4 Pt at 2.60 Å [cuboctahedron]"}, "shortest_distances_of_other_pairs_Å": {"Pt–Pt": 3.57}, "lowest_mixture_of_other_formulas": [{"formula": "PtCu3", "space_group": "P4/mmm", "share_of_atoms": 0.75, "formation_energy_eV_per_atom": -0.16, "structure_is_by_analogy": true}, {"formula": "PtCu", "space_group": "R-3m", "share_of_atoms": 0.125, "formation_energy_eV_per_atom": -0.184, "structure_is_from": "the Materials Project"}, {"formula": "Rh", "share_of_atoms": 0.125}], "energy_above_that_mixture_meV_per_atom": 63}, "structure": {"cell": {"a": 5.365, "c": 7.141}, "sites": [["Rh", "2a", 0, 0, 0], ["Pt", "4c", 0, 0.5, 0], ["Cu", "2b", 0, 0, 0.5], ["Cu", "8f", 0.25, 0.25, 0.25]], "relaxed_in": "r²SCAN", "before_relaxation": {"source": "a calculated one from the Alexandria database", "space_group": "I4/mmm", "cell": {"a": 5.397, "c": 7.316}, "sites": [["Rh", "2a", 0, 0, 0], ["Pt", "4c", 0, 0.5, 0], ["Cu", "2b", 0, 0, 0.5], ["Cu", "8f", 0.25, 0.25, 0.25]]}}, "notes_on_the_results": {"notes": ["This is the lowest state found from nine collinear starts. The list's distances and energies, per Rh, are from rougher runs with fewer k-points, on the structure relaxed from parallel spins. With the two compared states relaxed and with the full k-points, the lowest of them loses its moments."]}, "run_times": {"relaxation_and_ground_state": ["The learned potential PET-MAD, first guess at the structure, which DFT may not use (8 atoms): 10 s on 4 vCPUs (AMD EPYC).", "r²SCAN single point, 14 runs: from 5 s (8 atoms, 384 k-points, light settings) to 2.1 min (16 atoms, 150 k-points, spin-polarised, light settings) on 4 vCPUs, summing to 5.5 min.", "r²SCAN single point, 4 runs (16 atoms, spin-polarised): from 24 s (500 k-points) to 83 s (150 k-points, light settings) on 16 vCPUs (Intel Xeon), summing to 2.8 min.", "r²SCAN relaxation (8 atoms, 7×7×7 k-mesh, 5 steps): 8 s on 4 vCPUs (AMD EPYC).", "r²SCAN relaxation, 2 runs: 10 s (8 atoms, 10×10×10 k-mesh, 5 steps) and 20 s (16 atoms, 500 k-points, 4 steps) on 16 vCPUs (Intel Xeon).", "r²SCAN single point (16 atoms, 192 k-points, spin-polarised, light settings): 40 s on 16 vCPUs (Intel Xeon).", "r²SCAN single point with band energies (8 atoms, 432 k-points, bands at 194 k-points): 14 s on 4 vCPUs (AMD EPYC).", "r²SCAN single point with density of states (8 atoms, 6×6×6 k-mesh, 12×12×12 k-mesh for the density of states): 10 s on 4 vCPUs (AMD EPYC).", "r²SCAN+SOC single point with density of states (8 atoms, 6×6×6 k-mesh, 12×12×12 k-mesh for the density of states): 19 s on 16 vCPUs (Intel Xeon).", "Together these used 93 vCPU-minutes."]}}